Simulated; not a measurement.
{"formula": "Cs3RbMg2Cl8", "space_group": "P-3m1", "property": "orbital make-up of the electronic states", "method": {"name": "r²SCAN+rVV10, with Löwdin's projections of the states", "program": "our DFT code", "known_error": "In our tests on 61 crystals, our DFT code and VASP agreed within 0.05 eV on a centre and 1 point on a share nine times in ten, but another choice of orbitals often changes a share by 10 to 60% of itself, and typically moves a centre by 0.1 eV, or by 0.3 for an early metal's d and 0.7 for a metal's p."}, "notes": ["Our DFT code projects the states on free atoms' orbitals, made orthogonal by Löwdin's method, and our own script averages over energy, so counts and shares are approximate.", "A shell's centre is the mean energy of the middle 80% of its filled states, over all its element's atoms, and its marks are the means around their 10% and 90% points. Its count includes its share of the bonds, so a formally empty shell has one too.", "Energies are from the valence-band top, and states are counted down to −17 eV. A shell may have gaps between its marks, so its centre is a mean and needn't be a level. Weight in a distant band can pull a mark far out, and the centre too.", "The shares of the highest filled and the lowest empty state are means over any states that are degenerate with them. Those within 0.3 eV can differ, since a flatter band nearby can outweigh that state.", "The empty d shell of Cs isn't projected on, so the other atoms' shares take in part of that weight.", "These states are calculated without spin–orbit coupling, which would split Cs 5p and Rb 4p.", "The remaining notes are on the crystal's structure and ground state.", "The gap of a halide in r²SCAN+rVV10 is typically 25 to 35% too narrow, by our tests."], "caution": "Some of these results are doubtful; see the notes after them.", "structure": {"cell": {"a": 7.562, "c": 9.811}, "sites": [["Cs", "1a", 0, 0, 0], ["Cs", "2d", "1/3", "2/3", 0.378], ["Rb", "1b", 0, 0, 0.5], ["Mg", "2d", "1/3", "2/3", 0.8123], ["Cl", "2d", "1/3", "2/3", 0.0448], ["Cl", "6i", 0.1732, 0.8268, 0.7084]], "relaxed_in": "r²SCAN+rVV10", "starting_structure": "a calculated one from the Alexandria database"}, "values": {"filled_shells": {"Cs 5p": {"electrons_per_atom": 6.0, "centre_eV": -6.03, "lower_mark_eV": -6.2, "upper_mark_eV": -5.8}, "Rb 4p": {"electrons_per_atom": 6.0, "centre_eV": -8.25, "lower_mark_eV": -8.3, "upper_mark_eV": -8.0}, "Cl 3p": {"electrons_per_atom": 5.8, "centre_eV": -0.8, "lower_mark_eV": -1.8, "upper_mark_eV": -0.1}}, "shares_within_0.3_eV_of_the_valence_band_top_percent": {"Cl 3p": 99, "the rest": 1}, "shares_within_0.3_eV_of_the_conduction_band_bottom_percent": {"Cl 3p": 2, "the rest": 98}, "shares_of_the_highest_filled_state_percent": {"Cl 3p": 99, "the rest": 1}, "shares_of_the_lowest_empty_state_percent": {"the rest": 100}}, "ground_state": {"method": "r²SCAN+rVV10", "program": "our DFT code", "energy_above_hull_meV_per_atom": 77, "magnetic_order": "none"}, "notes_on_the_results": {"notes": ["The highest energy at which Cs 5p holds most of the states is −5.74 eV, and the next band begins 3.10 eV above that. The highest energy at which Rb 4p holds most of the states is −8.19 eV, and the next band begins 1.90 eV above that.", "The rest of the states lies in shells that aren't named, such as most elements' outer s, or in no orbital, as between the atoms. At the conduction-band bottom it is so large that the named shells are a poor description. Most metals' empty p shells aren't projected on, so their neighbours' counts and shares take in part of that weight."]}, "run_times": {"this_property": ["Our DFT code, r²SCAN+rVV10 single point with density of states (14 atoms, 48 k-points, 486-point k-mesh for the density of states): 30 s on 16 vCPUs (Intel Xeon)."]}}